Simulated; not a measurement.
{"formula": "Ba4Co3NbO12", "space_group": "P1", "property": "a calculation that gave no result", "of": {"calculation": "piezoelectricity"}, "method": {"name": "piezoelectricity, for the crystal as relaxed in r²SCAN+U (U = 2.3 eV on Co)", "program": "dft"}, "notes": ["Perturbation theory here doesn't take r²SCAN+U with spin. So this calculation moves atoms for the vibrations and the Born charges, and takes the electronic permittivity from HSE06, or failing that from PBEsol. It also repeats the whole in PBEsol, for comparison.", "The remaining notes are on the crystal's structure and ground state.", "In our tests on oxides, the gap in r²SCAN with a U missed measured ones by 0.5 eV on average, and was about as often too wide as too narrow.", "r²SCAN+U can choose the wrong magnetic order, or give one to a crystal that really has none.", "With a U, an order of the d orbitals can distort a crystal far more than it really does."], "structure": {"cell": {"a": 5.66, "b": 5.664, "c": 9.822, "alpha": 73.47, "beta": 89.92, "gamma": 60.08}, "sites": [["Ba", "1a", 0, 0, 0], ["Ba", "1a", 0.1548, 0.6912, 0.4669], ["Ba", "1a", 0.5828, 0.8343, 0.7511], ["Ba", "1a", 0.7429, 0.517, 0.2251], ["Co", "1a", 0.2805, 0.4366, 0.847], ["Co", "1a", 0.3731, 0.2558, 0.1128], ["Co", "1a", 0.461, 0.0816, 0.377], ["Nb", "1a", 0.8696, 0.261, 0.6086], ["O", "1a", 0.0349, 0.4954, 0.9772], ["O", "1a", 0.0762, 0.8477, 0.734], ["O", "1a", 0.0808, 0.3484, 0.7368], ["O", "1a", 0.1596, 0.1786, 0.4912], ["O", "1a", 0.2703, 0.0256, 0.2412], ["O", "1a", 0.2714, 0.4618, 0.2393], ["O", "1a", 0.4698, 0.4933, 0.9791], ["O", "1a", 0.472, 0.0557, 0.9826], ["O", "1a", 0.5708, 0.3488, 0.7377], ["O", "1a", 0.6618, 0.1775, 0.4924], ["O", "1a", 0.6634, 0.673, 0.4939], ["O", "1a", 0.7105, 0.0233, 0.2427]], "relaxed_in": "r²SCAN+U (U = 2.3 eV on Co)", "starting_structure": "a guess, made by putting other elements into another crystal's structure, and relaxing or resizing it with learned potentials"}, "ground_state": {"method": "r²SCAN+U", "program": "dft", "energy_above_hull_meV_per_atom": 0, "magnetic_order": "antiferromagnetic"}, "notes_on_the_results": {"notes": ["Under a small strain the magnetic atoms' orbitals changed their filling, so the response couldn't be followed.", "The remaining notes are on the crystal's structure and ground state.", "The crystal's structure is within 0.1 Å of space group R3m.", "The crystal's relaxation began in space group R-3m with 20 atoms in the primitive cell, and didn't keep that symmetry."]}, "run_times": {"this_calculation": ["r²SCAN+U finite-difference Γ-point phonons with their ground state (40 atoms, 60 k-points, spin-polarised): 6.9 h on 16 vCPUs (AMD EPYC).", "r²SCAN+U single point with Berry-phase polarisation, 129 runs (40 atoms, spin-polarised): from 2.4 min to 6.7 min (both of those: 112 k-points) on 16 vCPUs, summing to 9.2 h.", "HSE06 single point, with its SCF unconverged, 2 runs (40 atoms, 16 k-points, spin-polarised): 5.4 to 10 min each on 16 vCPUs (AMD EPYC).", "PBEsol+U single point, 3 runs (40 atoms, spin-polarised): from 21 s (16 k-points) to 73 s (84 k-points) on 16 vCPUs (AMD EPYC), summing to 2.2 min.", "PBEsol+U search for the lowest filling of the orbitals (40 atoms, 6 k-points, spin-polarised, light settings): 7.5 min on 4 vCPUs (AMD EPYC).", "PBEsol+U single point with band energies, 2 runs (40 atoms, 84 k-points, spin-polarised): 1.9 min (bands at 62 k-points) and 4.4 min (bands at 171 k-points) on 16 vCPUs (AMD EPYC).", "PBEsol+U DFPT permittivity and Born charges with their ground state (40 atoms, 84 k-points, 128-point k-mesh for the field's response in a reduced basis, spin-polarised): 22 min on 32 vCPUs (Intel Xeon).", "Together these used 276 vCPU-hours."]}}